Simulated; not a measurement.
{"formula": "Sr2PdAg3", "space_group": "Pmm2", "property": "Bader charges", "method": {"name": "r²SCAN, with Bader's analysis of the density", "program": "our DFT code", "known_error": "In our tests on over 100 crystals, our DFT code's and VASP's mean charges of an element differed by 0.01 e in the median, and by about 0.3 e at most, in perchlorates, where our DFT code's match a calculation with all the electrons."}, "notes": ["A Bader charge is not an oxidation state: in a salt it's usually smaller, and in an alloy it also counts how the atoms share the space.", "Our own script averages the atoms' charges, and gives any maximum of the density on a bond between two like atoms of a non-metal or metalloid to those atoms.", "Electrons between the atoms, as in an electride, count as an atom's unless the density has a maximum there."], "values": {"mean_charges_e": {"Sr": 1.4, "Pd": -0.96, "Ag": -0.62}, "mean_basin_volumes_Å3": {"Sr": 20.1, "Pd": 28.7, "Ag": 28.6}}, "structure": {"cell": {"a": 4.072, "b": 4.677, "c": 8.127}, "sites": [["Sr", "1a", 0, 0, 0], ["Sr", "1b", 0, 0.5, 0.4684], ["Pd", "1c", 0.5, 0, 0.3149], ["Ag", "1c", 0.5, 0, 0.6457], ["Ag", "1d", 0.5, 0.5, 0.1506], ["Ag", "1d", 0.5, 0.5, 0.816]], "relaxed_in": "r²SCAN", "starting_structure": "a calculated one from the Alexandria database"}, "ground_state": {"method": "r²SCAN", "program": "our DFT code", "energy_above_hull_meV_per_atom": 33, "magnetic_order": "none"}, "run_times": {"this_property": ["Our DFT code, r²SCAN single point with Bader charges (6 atoms, 576 k-points): 35 s on 4 vCPUs (AMD EPYC)."]}}